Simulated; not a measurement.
{"formula": "YBi", "space_group": "P6_3/mmc", "property": "orbital make-up of the electronic states", "method": {"name": "r²SCAN+rVV10, with Löwdin's projections of the states", "program": "our DFT code", "known_error": "In our tests on 61 crystals, our DFT code and VASP agreed within 0.05 eV on a centre and 1 point on a share nine times in ten, but another choice of orbitals often changes a share by 10 to 60% of itself, and typically moves a centre by 0.1 eV, or by 0.3 for an early metal's d and 0.7 for a metal's p."}, "notes": ["Our DFT code projects the states on free atoms' orbitals, made orthogonal by Löwdin's method, and our own script averages over energy, so counts and shares are approximate.", "A shell's centre is the mean energy of the middle 80% of its filled states, over all its element's atoms, and its marks are the means around their 10% and 90% points. Its count includes its share of the bonds, so a formally empty shell has one too.", "Energies are from the Fermi level, and states are counted down to −17 eV. A shell may have gaps between its marks, so its centre is a mean and needn't be a level. Weight in a distant band can pull a mark far out, and the centre too.", "Densities of states are of both spins, and are converged to about 5%, except beside narrow peaks and in dips. Those at the Fermi level are averaged over about 0.1 eV, so beside a steep edge they take in its tail.", "The rest of the states lies in shells that aren't named, such as most elements' outer s, or in no orbital, as between the atoms. Most metals' empty p shells aren't projected on, so their neighbours' counts and shares take in part of that weight.", "The d shell of Y is wide enough to take in part of the neighbours' states, so its weight in the filled states and at the Fermi level can be too high.", "These states are calculated without spin–orbit coupling, which would split Bi 6p."], "values": {"filled_shells": {"Y 4d": {"electrons_per_atom": 1.9, "centre_eV": null, "lower_mark_eV": null, "upper_mark_eV": -1.1}, "Bi 6s": {"electrons_per_atom": 1.6, "centre_eV": -10.8, "lower_mark_eV": -11.2, "upper_mark_eV": -10.3}, "Bi 6p": {"electrons_per_atom": 3.9, "centre_eV": -2.28, "lower_mark_eV": -3.7, "upper_mark_eV": -1.2}}, "states_at_the_fermi_level_per_eV_per_atom": 0.14, "mean_states_per_eV_per_atom_in_ranges_from_the_fermi_level": {"−1.5 to 0 eV": 0.35, "−0.3 to 0 eV": 0.079, "0 to 0.3 eV": 0.27, "0 to 1.5 eV": 0.5}, "shares_at_the_fermi_level_percent": {"Y 4d": 76, "Bi 6p": 21, "the rest": 3}, "states_at_the_fermi_level_per_eV_per_atom_of_its_element": {"Y 4d": 0.21, "Bi 6s": 0.001, "Bi 6p": 0.056}}, "structure": {"cell": {"a": 4.422, "c": 7.563}, "sites": [["Y", "2a", 0, 0, 0], ["Bi", "2c", "1/3", "2/3", 0.25]], "relaxed_in": "r²SCAN+rVV10", "starting_structure": "a calculated one from the Alexandria database"}, "ground_state": {"method": "r²SCAN+rVV10", "program": "our DFT code", "energy_above_hull_meV_per_atom": 65, "magnetic_order": "none"}, "notes_on_the_results": {"notes": ["Part of Y 4d lies far down, among the s bands, which pull its lower mark down to −7.9 eV, and can pull its centre too, which comes out at −2.37 eV, so neither is given as a value.", "Within 1.5 eV of the Fermi level the density of states, per eV and atom and averaged over about 0.1 eV, is highest (1.02) at the lower end of that range. Within 1.5 eV of the Fermi level it is lowest (0.070) at −0.20 eV.", "The remaining notes are on the crystal's structure and ground state.", "The crystal lies 65 meV per atom above another structure of this formula, one from the Materials Project in space group Fm-3m.", "Spin–orbit coupling takes the ground state's density of states at the Fermi level from 0.14 to 0.17 per eV per atom."]}, "run_times": {"this_property": ["Our DFT code, r²SCAN+rVV10 single point with density of states (4 atoms, 405 k-points, 2,601-point k-mesh for the density of states): 33 s on 4 vCPUs (Intel Xeon)."]}}